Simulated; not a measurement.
{"formula": "GdPdP", "space_group": "P6_3/mmc", "property": "plasma frequency and Fermi velocity", "method": {"name": "r²SCAN", "program": "The DFT code and BoltzTraP2 26.3.1", "known_error": "In our tests on 28 metals, its plasma frequencies missed the measured ones by 13% in the median and were mostly too high, most of all in the magnets Fe and FeSn, at 1.7 and 2.6 times the measured."}, "notes": ["BoltzTraP2 interpolated the bands from 6534 irreducible k-points. The sums over the Fermi surface are at 300 K, without spin–orbit coupling. The plasma frequency is Drude's, unscreened. All electrons are taken to have one mean free path λ, which isn't calculated. Correlations that make electrons heavier are left out.", "These are the figures of the magnetic order that is given, and can change much with that order.", "The remaining notes are on the crystal's structure and ground state.", "r²SCAN can choose the wrong magnetic order in a metal."], "caution": "The crystal's structure or ground state is in some doubt; see the notes after the results.", "values": {"plasma_frequency_eV": 2.78, "rms_fermi_velocity_1e5_m_per_s": 4.47, "resistivity_times_mean_free_path_1e-16_ohm_m2": 32.6, "lowest_plasma_frequency_eV": 2.07, "highest_plasma_frequency_eV": 3.08, "resistivity_times_mean_free_path_along_best_axis_1e-16_ohm_m2": 29.1, "resistivity_times_mean_free_path_along_worst_axis_1e-16_ohm_m2": 42.8, "spin_polarisation_of_current_percent": 44}, "structure": {"cell": {"a": 4.168, "c": 7.653}, "sites": [["Gd", "2a", 0, 0, 0], ["Pd", "2c", "1/3", "2/3", 0.25], ["P", "2d", "1/3", "2/3", 0.75]], "relaxed_in": "r²SCAN", "starting_structure": "a calculated one from the Materials Project"}, "ground_state": {"method": "r²SCAN", "program": "dft", "energy_above_hull_meV_per_atom": 0, "magnetic_order": "ferromagnetic"}, "notes_on_the_results": {"notes": ["The plasma frequency is 3.08 eV in the ab plane and 2.07 along c, with a root mean square of 2.78.", "The resistivity times λ is 29.1 × 10⁻¹⁶ Ω m² in the ab plane and 42.8 along c, with a harmonic mean of 32.6.", "The mean plasma frequency is 2.36 eV for the majority spin and 1.47 eV for the minority spin, which add in squares. In these sums the two spins have 0.24 and 0.04 states per eV and atom, with root-mean-square velocities of 4.12 and 6.07 × 10⁵ m/s. With one relaxation time, the current's spin polarisation is 44%, in favour of the majority spin.", "The remaining notes are on the crystal's structure and ground state.", "Learned potentials relaxed some other structures of this formula and put them higher, and DFT didn't calculate them, so one may still be lower."]}, "run_times": {"this_property": ["r²SCAN single point with band energies (6 atoms, 1,152 k-points, bands at 64 k-points, spin-polarised): 31 s on 4 vCPUs (AMD EPYC).", "r²SCAN single point with band energies, 24 runs (6 atoms, 1,152 k-points, spin-polarised): from 13 s (bands at 432 k-points) to 30 s (bands at 594 k-points) on 16 vCPUs (AMD EPYC), summing to 7.4 min.", "BoltzTraP2, band interpolation and Boltzmann transport, 5 runs (6 atoms): from 9 s (12 bands, 64 irreducible k-points) to 76 s (12 bands, 2,392 irreducible k-points) on 4 vCPUs (AMD EPYC), summing to 2.1 min.", "BoltzTraP2, band interpolation and Boltzmann transport (6 atoms, 12 bands, 6,534 irreducible k-points): 5.3 min on 32 vCPUs (Intel Xeon).", "Together these used 5.0 vCPU-hours."]}}